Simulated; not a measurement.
{"formula": "TlGeSbO4", "space_group": "P2_1/m", "property": "spin–orbit splittings at the band edges", "method": {"name": "r²SCAN with spin–orbit coupling", "program": "dft", "known_error": "In our tests on 11 semiconductors with no atom heavier than tellurium, r²SCAN's split-off energies were typically 5% under the measured ones (in Carrier and Wei, arXiv:cond-mat/0403409), while its gaps are usually too narrow, and its spin splittings have had only one test against measurement (Sakano et al., arXiv:1205.3005)."}, "notes": ["The bands, and so the gap, were made self-consistent with spin–orbit coupling, with no atom moved.", "The crystal has an inversion, which with time reversal keeps every level twofold, so no band's spins are split.", "Coordinates of k are in the reciprocal axes of the conventional cell.", "The remaining notes are on the crystal's structure and ground state.", "The gap in r²SCAN+rVV10 is typically 20 to 30% too narrow, by our tests."], "caution": "The crystal's structure or ground state is in some doubt; see the notes after the results.", "structure": {"cell": {"a": 5.777, "b": 5.661, "c": 8.534, "beta": 121.47}, "sites": [["Tl", "2e", 0.0899, 0.25, -0.0689], ["Ge", "2e", 0.784, 0.25, 0.2734], ["Sb", "2e", 0.3722, 0.25, 0.6129], ["O", "2e", 1.005, 0.25, 0.1984], ["O", "2e", 0.9783, 0.25, 0.5197], ["O", "4f", 0.438, 0.5024, 0.7927]], "relaxed_in": "r²SCAN+rVV10", "starting_structure": "a calculated one from the Alexandria database"}, "values": {"r²SCAN_gap_without_the_coupling_eV": 3.09, "r²SCAN_gap_with_the_coupling_eV": 3.02, "valence_top_at": "near k = (0.5, 0.46, −0.5)", "conduction_bottom_at": "near k = (0.41, 0.27, −0.78)", "valence_spin_splitting_meV": 0, "valence_spin_splitting_coefficient_α_eV_Å": 0, "conduction_spin_splitting_meV": 0, "conduction_spin_splitting_coefficient_α_eV_Å": 0}, "ground_state": {"method": "r²SCAN+rVV10", "program": "dft", "energy_above_hull_meV_per_atom": 89, "magnetic_order": "none"}, "notes_on_the_results": {"notes": ["Without the coupling, neither edge is a threefold level that lies clear of the other bands, so no split-off energy is given.", "The remaining notes are on the crystal's structure and ground state.", "The crystal's relaxation moved far from the starting structure."]}, "run_times": {"this_property": ["r²SCAN single point, 2 runs (14 atoms): 6 s (36 k-points) and 17 s (160 k-points) on 4 vCPUs (Intel Xeon).", "r²SCAN single point with band energies, 2 runs (14 atoms, 36 k-points): 5 s (bands at 60 k-points) and 28 s (bands at 90 k-points) on 16 vCPUs (Intel Xeon).", "r²SCAN single point with band energies, 4 runs (14 atoms, 36 k-points): from 7 s (bands at 10 k-points) to 14 s (bands at 49 k-points) on 4 vCPUs (Intel Xeon), summing to 39 s.", "r²SCAN+SOC single point with band energies (14 atoms, 36 k-points, with a search for the band edges over many further k-points): 8 s on 16 vCPUs (AMD EPYC).", "Together these used 15 vCPU-minutes."]}}